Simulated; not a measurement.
{"formula": "Zr2RuCu", "space_group": "P4/mmm", "property": "electric field gradients and quadrupole couplings", "method": {"name": "r²SCAN", "program": "dft", "known_error": "In our tests on 74 crystals, 83 quadrupole couplings of various elements lay typically 10% from the measured ones, and within 25% four times in five, though small ones can be far off."}, "notes": ["The gradients are for atoms at rest. Vzz is the tensor's principal value of largest size. A coupling is the size of eQVzz/h, for the isotope's tabulated quadrupole moment Q (Stone, IAEA, INDC(NDS)-0833, 2021)."], "caution": "Some of these results are doubtful; see the notes after them.", "values": {"sites": {"Zr": {"Vzz_1e21_V_per_m2": 4.88, "asymmetry": 0.65, "isotope": "91Zr", "quadrupole_coupling_size_MHz": 20.8, "highest_NQR_line_MHz": 5.82}, "Ru": {"Vzz_1e21_V_per_m2": -1.16, "asymmetry": 0.0, "isotope": "101Ru", "quadrupole_coupling_size_MHz": 12.9, "highest_NQR_line_MHz": 3.86}, "Cu": {"Vzz_1e21_V_per_m2": -1.06, "asymmetry": 0.0, "Vzz_axis": "along c", "isotope": "63Cu", "quadrupole_coupling_size_MHz": 5.65, "highest_NQR_line_MHz": 2.83}}}, "structure": {"cell": {"a": 4.629, "c": 3.233}, "sites": [["Zr", "2e", 0, 0.5, 0.5], ["Ru", "1a", 0, 0, 0], ["Cu", "1c", 0.5, 0.5, 0]], "relaxed_in": "r²SCAN", "starting_structure": "a calculated one from the Alexandria database"}, "ground_state": {"method": "r²SCAN", "program": "dft", "energy_above_hull_meV_per_atom": 52, "magnetic_order": "none"}, "notes_on_the_results": {"notes": ["By Löwdin's projections, Cu's d orbitals hold 9.66 electrons, and dxy + dx²−y² − (dxz + dyz)/2 − dz² is −0.01, with z along the axis of Vzz. These counts move charge from anions to cations, so they compare only between sites with like neighbours, and to about 0.03 electron. A positive imbalance makes Vzz more positive, but uneven p orbitals, which aren't counted, often outweigh it.", "At Zr and Ru, a coarser mesh of k-points may change the gradient by up to a quarter, or by 0.04 × 10²¹ V/m² where it is small."]}, "run_times": {"this_property": ["r²SCAN single point with electric field gradients (4 atoms, 13,872 k-points): 15 s on 16 vCPUs (AMD EPYC).", "r²SCAN single point with electric field gradients (4 atoms, 5,508 k-points): 25 s on 4 vCPUs (AMD EPYC).", "r²SCAN single point (4 atoms, 3,000 k-points): 20 s on 4 vCPUs (AMD EPYC).", "Together these used 7.0 vCPU-minutes."]}}